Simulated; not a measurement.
{"formula": "CaZn2N2", "space_group": "P-3m1", "property": "the band gap in LAK, TASK, mTASK or HLE17, semilocal stand-ins for a hybrid", "method": {"name": "a meta-GGA made for gaps, starting from the crystal as relaxed in r²SCAN", "program": "VASP 6.6.1", "settings": {"functional": "TASK"}, "run_in": "TASK", "in_general": "Each meta-GGA is self-consistent on the ground state's structure and magnetic order, without spin–orbit coupling. Against measured gaps, our mean signed errors for s–p semiconductors and for insulators over 4.5 eV were: TASK +0.1 and −0.5 eV, mTASK +0.4 and +0.5, LAK −0.2 and −2.4, HLE17 −0.3 and −1.7, and r²SCAN −0.6 and −2.5. All were low for oxides with empty d shells, and TASK averaged −0.7 in oxides and fluorides. VASP gives the levels, and our own scripts find the band edges. Any check in GPAW calls Libxc through a wrapper of our own for LAK and HLE17, and makes some of its PAW files afresh."}, "structure": {"cell": {"a": 3.44, "c": 5.977}, "sites": [["Ca", "1a", 0, 0, 0], ["Zn", "2d", "1/3", "2/3", 0.3617], ["N", "2d", "1/3", "2/3", 0.7387]], "relaxed_in": "r²SCAN", "starting_structure": "a calculated one from the Materials Project"}, "values": {"band_gap_in_TASK_in_eV": 1.67, "excess_of_the_least_direct_gap_over_the_band_gap_in_TASK_in_eV": 0}, "notes_on_the_results": {"notes": ["Band gap in TASK, by VASP, on the structure that r²SCAN gave: 1.67 eV, direct, at Γ.", "Band gap in r²SCAN itself, by our DFT code in the ground state: 1.13 eV, direct, at Γ."]}, "run_times": {"this_calculation": ["VASP, TASK ground state and band-edge search (5 atoms, 196 k-points): 51 s on 16 vCPUs (AMD EPYC)."]}}